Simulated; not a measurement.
{"formula": "CdSnF6", "space_group": "R-3", "property": "elastic stiffness", "method": {"name": "r²SCAN, from the stresses under strains of about 1% with the atoms relaxed, at 0 K", "program": "dft", "known_error": "In our tests of r²SCAN on semiconductors and insulators without moments, the bulk modulus was typically 6% from the measured one (167 crystals), and the shear modulus 4%, mostly too high (57)."}, "notes": ["The constants are the independent ones, in Voigt's notation, with x along a and y in the plane of a and b.", "The first three moduli are a polycrystal's, as Hill's means of Reuss's and Voigt's bounds, and they give the sound speeds and the Debye temperature. The hydrostatic bulk modulus is a single crystal's, in the limit of zero pressure. The minimum conductivity is Cahill's estimate of what vibrations alone would carry in the same solid fully disordered, at high temperature, and isn't the crystal's.", "An elastically stable crystal can still have unstable vibrations.", "The values leave out spin–orbit coupling.", "The remaining notes are on the crystal's structure and ground state.", "The gap of a halide in r²SCAN is typically 25 to 35% too narrow, by our tests."], "caution": "Some of these results are doubtful; see the notes after them.", "structure": {"cell": {"a": 5.287, "c": 14.849}, "sites": [["Cd", "3a", 0, 0, 0], ["Sn", "3b", 0, 0, 0.5], ["F", "18f", 0.0158, 0.3109, 0.5775]], "relaxed_in": "r²SCAN", "starting_structure": "a calculated one from the Materials Project"}, "values": {"bulk_modulus_GPa": 17.5, "shear_modulus_GPa": 16.2, "young_modulus_GPa": 37.2, "poisson_ratio": 0.15, "elastically_stable": true, "elastic_constants_GPa": {"C11": 32.7, "C12": -3.3, "C13": 18.9, "C33": 54.4, "C44": 31.8, "C14": -14.9, "C15": -7.4}, "density_g_per_cm3": 4.78, "hydrostatic_bulk_modulus_GPa": 14.1, "bulk_modulus_bounds_GPa": [14.1, 21.0], "shear_modulus_bounds_GPa": [10.4, 22.0], "universal_anisotropy_index": 6.1, "bulk_over_shear_modulus": 1.08, "young_moduli_along_x_y_z_GPa": [17.4, 17.4, 30.1], "linear_compressibilities_along_x_y_z_per_TPa": [40.1, 40.1, -9.49], "longitudinal_sound_speed_km_per_s": 2.86, "transverse_sound_speed_km_per_s": 1.84, "mean_sound_speed_km_per_s": 2.02, "debye_temperature_K": 244, "minimum_lattice_thermal_conductivity_W_per_m_K": 0.6}, "ground_state": {"method": "r²SCAN", "program": "dft", "energy_above_hull_meV_per_atom": 0, "magnetic_order": "none"}, "notes_on_the_results": {"notes": ["The crystal is so anisotropic that its polycrystal's moduli are only a rough guide."]}, "run_times": {"this_property": ["r²SCAN relaxation in a fixed cell for the elastic constants, 4 runs (8 atoms, 196 k-points, 4 steps): 11 to 13 s each on 16 vCPUs (AMD EPYC), summing to 50 s.", "r²SCAN relaxation in a fixed cell for the elastic constants (8 atoms, 196 k-points, 2 steps): 10 s on 4 vCPUs (AMD EPYC).", "Together these used 14 vCPU-minutes."]}}